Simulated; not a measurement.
{"property": "core-level binding energies and their shifts (XPS)", "surface": "bare Ta(110)", "species": "The face's own top atoms, with nothing added.", "structure_from": "r²SCAN+rVV10 in our DFT code relaxed it.", "series": ["Core levels of the close-packed faces of bare metals, changing the metal"], "slab": "The slab was cut from the bulk crystal, with 4 atomic layers. The lowest 2 are held at the bulk's places. Here its cell has 64 Ta in all, on 1.23 nm².", "definition": "A binding energy is the energy that takes one electron out of that atom's core shell, with the other electrons relaxed and the nuclei held, as in the main line of an X-ray photoelectron spectrum (XPS). It counts from the Fermi level. For a shift from a gas, the clean face's work function is added. A shift is this line less the other, so that a positive one is a higher binding energy. Its initial-state part is the change in the depth of the shell's Kohn–Sham level without a hole, and its final-state part is the rest, which is negative where the hole is better screened. Satellites, multiplets and vibrations are left out.", "method": "Plane-wave PAW DFT in VASP 6.6.1, in r²SCAN, RPBE and PBEsol, all on that one structure, with a cutoff of 450 eV, real-space projectors, Gaussian smearing of 0.15 eV, a shifted 3×3 mesh, and the Coulomb kernel cut off across the vacuum. The PAW file is Ta_pv. Each energy is the difference of two self-consistent total energies, with and without the hole (ΔSCF). The hole is spherical and has no spin, and the rest of the core is frozen. The runs have no spin. The electron goes to the Fermi level. Our own classical correction, for a charge and its mirror image with the calculated dipole, takes out the repulsion of the hole's periodic images. Charges are Bader's, from critic2, and count the hole's own. They're only a rough guide to a shift, since a hole makes its atom's basin swell, and the border between two atoms of one element moves easily. A bond here is a distance within about 0.4 Å of the sum of two covalent radii.", "scale": "The calculation gives only differences, so each functional is made to match one measured line of each element, which no shift depends on: Ta 4f7/2 at 21.6 eV from the Fermi level in tantalum (as given by the X-Ray Data Booklet).", "known_errors": "Our lab check was on faces of metals, clean and with atoms or small molecules. r²SCAN missed 19 measured shifts of the substrate's own top atoms by 0.07 eV on average, or 20% of their mean size (RPBE by 0.06 eV and PBEsol by 0.06 eV), and by 0.1 at most, and had the right sign in 15 of the 15 of 0.2 eV or more. It missed 34 binding energies by 0.20 eV on average, or 0.05% (RPBE by 0.26 eV and PBEsol by 0.27 eV), and by 0.7 at most. In a change of those from one species or surface to another it missed by 0.29 eV, or 23% of the changes' mean size. That met our own marks. On the molecules by which we chose the PAW files, r²SCAN's shifts differed on average from those of all-electron PySCF, whose whole core relaxes, by 0.19 eV for Ta (6%; 3 molecules; 0.07 eV in the final-state part alone). In tests on Al, Cu or Ru, a line moved by 0.02 eV on average and 0.07 at most with the holes twice as far apart, at the same coverage (6 holes, in PBEsol); by 0.01 eV on average and 0.02 at most with a finer k-mesh (6 holes, in PBEsol); by 0.04 eV on average and 0.14 at most with a cutoff of 600 eV and exact projectors (6 holes, in r²SCAN). At the top of a tall species the holes' distance moved one by 0.11 eV. No thicker slab of a metal was tested. A line also depends on its structure: bonds 0.02 Å shorter moved one molecule's Hf 4f by 0.22 eV.", "substrate": {"about": "Its own lines are of a hole in a supercell of 64 atoms of the bulk crystal, at the slab's calculated lattice. The scales' crystals have lattices of their own, so even a pure metal's line can differ a little from the one that sets its scale.", "binding_energy_eV": {"Ta 4f7/2": {"r²SCAN": 21.57, "RPBE": 21.57, "PBEsol": 21.57}}, "clean_face's_work_function_eV": {"r²SCAN": 4.89, "RPBE": 4.66, "PBEsol": 4.88}}, "lines": [{"line": "Ta 4f7/2", "atom": "Ta1", "which_is": "Ta bonded to 10 Ta", "atoms_like_it_with_itself": 16, "bond_lengths_ang": {"Ta": "2.78 to 3.29"}, "height_over_the_clean_face's_outermost_heavy_atom_ang": 0.0, "binding_energy_eV": {"r²SCAN": 21.91, "RPBE": 21.89, "PBEsol": 21.91}, "shifts": [{"from": "the substrate's own line", "eV": {"r²SCAN": 0.35, "RPBE": 0.33, "PBEsol": 0.34}, "initial-state_part_in_r²SCAN_eV": 0.49, "final-state_part_in_r²SCAN_eV": -0.14}], "in_r²SCAN": {"bader_charge_without_and_with_the_hole_e": [-0.13, -0.81], "correction_for_the_hole's_images_already_included_eV": 0.0}}, {"line": "Ta 4f7/2", "atom": "Ta2", "which_is": "Ta bonded to 14 Ta", "atoms_like_it_with_itself": 16, "bond_lengths_ang": {"Ta": "2.78 to 3.29"}, "height_over_the_clean_face's_outermost_heavy_atom_ang": -2.2, "binding_energy_eV": {"r²SCAN": 21.58, "RPBE": 21.58, "PBEsol": 21.59}, "shifts": [{"from": "the substrate's own line", "eV": {"r²SCAN": 0.01, "RPBE": 0.02, "PBEsol": 0.02}, "initial-state_part_in_r²SCAN_eV": -0.03, "final-state_part_in_r²SCAN_eV": 0.04}], "in_r²SCAN": {"bader_charge_without_and_with_the_hole_e": [0.13, -0.78], "correction_for_the_hole's_images_already_included_eV": 0.0}}], "agreement_of_the_functionals": {"shifts_whose_sign_they_agree_on": 1, "shifts_whose_sign_they_disagree_on": 0, "other_shifts_within_0.1_eV_of_zero_in_one_or_more": 1, "their_mean_span": "0.02 eV, or 9% of the shifts' mean size"}, "structure": {"about": "In Å, with z along the outward normal. The atoms with lines are numbered, and the slab's nearest atoms follow.", "cell_ang": [[11.41, 0.0, 0.0], [-3.803, 10.757, 0.0], [0.0, 0.0, 17.0]], "atoms": ["Ta1 0.00 0.00 0.00", "Ta2 -4.75 1.34 -2.23", "Ta -0.95 -1.34 -2.23", "Ta 0.95 1.34 -2.23", "Ta -5.70 0.00 0.00", "Ta -3.80 2.69 0.00", "Ta -5.71 0.00 -4.56", "Ta -3.80 2.69 -4.56", "Ta -7.61 1.34 -2.23", "Ta -3.80 -1.34 -2.23", "Ta -5.71 4.03 -2.23", "Ta -1.90 1.34 -2.23", "Ta -2.85 0.00 0.00", "Ta -0.95 2.69 0.00", "Ta 0.95 -2.69 0.00", "Ta 2.85 0.00 0.00", "Ta 1.90 -1.34 -2.23", "Ta -6.66 2.69 0.00", "Ta -6.66 2.69 -4.56", "Ta -2.85 0.00 -4.56", "Ta -6.66 -1.34 -2.23", "Ta -2.85 4.03 -2.23", "Ta -1.90 -2.69 0.00", "Ta 1.90 2.69 0.00"]}, "run_times": ["the ground state of a slab in VASP, in PBEsol and then RPBE and then r²SCAN (64 atoms): 1,287 s on 16 vCPUs (AMD EPYC).", "a core hole of a slab in VASP, in PBEsol and then RPBE and then r²SCAN, 2 runs (64 atoms): 1,269 to 1,846 s each on 16 vCPUs (AMD EPYC).", "the ground state of a crystal in VASP, in PBEsol and then RPBE and then r²SCAN (64 atoms): 2,109 s on 16 vCPUs (AMD EPYC).", "a core hole of a crystal in VASP, in PBEsol and then RPBE and then r²SCAN (64 atoms): 2,070 s on 16 vCPUs (AMD EPYC)."]}